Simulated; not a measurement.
{"material": "amorphous Al₀.₉Ga₀.₁O₀.₉₁N₀.₃₉ on GaN", "family": "amorphous insulators on GaN and silicon carbide", "design": {"channel": "GaN", "host": "Al", "guest": "Ga", "share": 0.1, "nitrogen": 0.3}, "what": "one periodic stack of amorphous Al₀.₉Ga₀.₁O₀.₉₁N₀.₃₉ and GaN(0001), with two interfaces", "formula": "Al54Ga126H18N146O60", "method": "Quenched from the melt with the learned potential PET-MAD, and partly relaxed in r²SCAN with the channel's inner planes held. The barriers use this stack's line-up, HSE06 edges for the channel, and dielectric-dependent PBE0 edges for the vibrating glass. The channel is two mirrored halves, whose backs are capped with hydrogen and face each other across a gap.", "check_against_measurements": {"summary": "Barriers for holes were compared with 18 photoemission values from three groups, mostly of simple oxides on GaN. A change of insulator within one group's values was 0.63 eV off, against 1.03 eV for predicting no change, but among the metal oxides alone it was hardly better than predicting no change. Barriers for electrons failed the same check (1.6 eV off, no better than no change), and oxynitrides, the interface's own dipole and the other properties are unchecked.", "properties": {"barrier for holes": {"bar": "missed, with an error in a change of 0.63 eV, where 0.5 was allowed and predicting no change gives 1.03", "least_change_taken_as_resolved": "0.65 eV"}}, "failed": {"barrier for electrons": "an error in a change of 1.63 eV, against a bar of 0.50 and 1.60 for predicting no change"}}, "known_limit": "Against 12 measured cases on GaN and SiC, ten of this method's conduction edges were within about 0.8 eV, as often high as low. MgO's was about 3 eV too low, and that of an oxide of Al and Ti 1.5 eV too high. So a change in the barrier for electrons between insulators was no better than predicting none.", "caveats": ["By our own rule, a cell is partly crystallised if its cations' strongest Bragg peak is over half a perfect crystal's. Glassy ones have 0.15 to 0.4 of it, and some lie between.", "The hybrid's gaps of these glasses can miss those of real films by about 2 eV either way. Silica's is 9.9 eV against a measured 8.9 (Afanas'ev and Stesmans, 2000), and MgO's barriers on GaN are 2.3 eV for holes and 0.1 for electrons, against a measured 1.2 and 2.8 (Supardan and colleagues, 2019)."], "against_photoemission": "This very pair wasn't compared. In the check's Al₂O₃ on GaN, the insulator's conduction edge over the channel's valence edge is 0.13 eV above the median of 3 series of measurements (whose values span 0.8 eV), and the barrier for holes is within 0.1 eV of the median of 2 series of measurements (whose values span 0.8 eV). Nitrogen moves the valence edge, and this design may miss by another amount.", "quench_ps": 13.8, "partly_crystallised": false, "strongest_bragg_peak_of_the_cations": 0.202, "barriers_ev": {"electrons": 1.92, "holes": 0.043}, "r2scan_gap_at_one_k_point_ev": 0.164, "largest_force_left_ev_angstrom": 0.066, "structure_from_learned_potential": {"lattice_angstrom": [[9.567, 5.524, 0.0], [-9.567, 5.524, 0.0], [0.0, 0.0, 46.042]], "sites_fractional": [["Ga", 0.004, 0.51, 0.6117], ["Ga", 0.1666, 0.8309, 0.6095], ["Ga", 0.9965, 0.0046, 0.6099], ["Ga", 0.1716, 0.3358, 0.6076], ["Ga", 0.3341, 0.6678, 0.6103], ["Ga", 0.3313, 0.167, 0.6073], ["Ga", 0.5023, 0.5025, 0.6091], ["Ga", 0.6681, 0.836, 0.6068], ["Ga", 0.5032, 0.0039, 0.6084], ["Ga", 0.6682, 0.3459, 0.6127], ["Ga", 0.8375, 0.6738, 0.6094], ["Ga", 0.8408, 0.1775, 0.6113], ["N", 0.1702, 0.6691, 0.5951], ["N", 0.3346, 0.0007, 0.5956], ["N", 0.1649, 0.1661, 0.5944], ["N", 0.3364, 0.5044, 0.5949], ["N", 0.5005, 0.8358, 0.5954], ["N", 0.4993, 0.3336, 0.5959], ["N", 0.6692, 0.6693, 0.5951], ["N", 0.8321, 0.0073, 0.5953], ["N", 0.6708, 0.1762, 0.5984], ["N", 0.8356, 0.5055, 0.5961], ["N", 0.0044, 0.8403, 0.596], ["N", 0.0051, 0.3416, 0.5964], ["Ga", 0.1668, 0.6663, 0.5531], ["Ga", 0.333, 0.9994, 0.5529], ["Ga", 0.166, 0.1662, 0.5524], ["Ga", 0.3339, 0.501, 0.5528], ["Ga", 0.4993, 0.8329, 0.5528], ["Ga", 0.5008, 0.3336, 0.5532], ["Ga", 0.6672, 0.6665, 0.5527], ["Ga", 0.8337, 0.0017, 0.5529], ["Ga", 0.6681, 0.169, 0.5541], ["Ga", 0.8339, 0.5005, 0.5537], ["Ga", 0.0008, 0.8343, 0.5533], ["Ga", 0.0005, 0.3349, 0.5536], ["N", 0.0, 0.5, 0.5391], ["N", 0.1667, 0.8333, 0.5391], ["N", 0.0, 0.0, 0.5391], ["N", 0.1667, 0.3333, 0.5391], ["N", 0.3333, 0.6667, 0.5391], ["N", 0.3333, 0.1667, 0.5391], ["N", 0.5, 0.5, 0.5391], ["N", 0.6667, 0.8333, 0.5391], ["N", 0.5, 0.0, 0.5391], ["N", 0.6667, 0.3333, 0.5391], ["N", 0.8333, 0.6667, 0.5391], ["N", 0.8333, 0.1667, 0.5391], ["Ga", 0.0, 0.5, 0.4966], ["Ga", 0.1667, 0.8333, 0.4966], ["Ga", 0.0, 0.0, 0.4966], ["Ga", 0.1667, 0.3333, 0.4966], ["Ga", 0.3333, 0.6667, 0.4966], ["Ga", 0.3333, 0.1667, 0.4966], ["Ga", 0.5, 0.5, 0.4966], ["Ga", 0.6667, 0.8333, 0.4966], ["Ga", 0.5, 0.0, 0.4966], ["Ga", 0.6667, 0.3333, 0.4966], ["Ga", 0.8333, 0.6667, 0.4966], ["Ga", 0.8333, 0.1667, 0.4966], ["N", 0.1667, 0.6667, 0.4827], ["N", 0.3333, 1.0, 0.4827], ["N", 0.1667, 0.1667, 0.4827], ["N", 0.3333, 0.5, 0.4827], ["N", 0.5, 0.8333, 0.4827], ["N", 0.5, 0.3333, 0.4827], ["N", 0.6667, 0.6667, 0.4827], ["N", 0.8333, 1.0, 0.4827], ["N", 0.6667, 0.1667, 0.4827], ["N", 0.8333, 0.5, 0.4827], ["N", 0.0, 0.8333, 0.4827], ["N", 1.0, 0.3333, 0.4827], ["Ga", 0.1667, 0.6667, 0.4402], ["Ga", 0.3333, 1.0, 0.4402], ["Ga", 0.1667, 0.1667, 0.4402], ["Ga", 0.3333, 0.5, 0.4402], ["Ga", 0.5, 0.8333, 0.4402], ["Ga", 0.5, 0.3333, 0.4402], ["Ga", 0.6667, 0.6667, 0.4402], ["Ga", 0.8333, 1.0, 0.4402], ["Ga", 0.6667, 0.1667, 0.4402], ["Ga", 0.8333, 0.5, 0.4402], ["Ga", 0.0, 0.8333, 0.4402], ["Ga", 1.0, 0.3333, 0.4402], ["N", 0.0, 0.5, 0.4263], ["N", 0.1667, 0.8333, 0.4263], ["N", 0.0, 0.0, 0.4263], ["N", 0.1667, 0.3333, 0.4263], ["N", 0.3333, 0.6667, 0.4263], ["N", 0.3333, 0.1667, 0.4263], ["N", 0.5, 0.5, 0.4263], ["N", 0.6667, 0.8333, 0.4263], ["N", 0.5, 0.0, 0.4263], ["N", 0.6667, 0.3333, 0.4263], ["N", 0.8333, 0.6667, 0.4263], ["N", 0.8333, 0.1667, 0.4263], ["Ga", 0.0, 0.5, 0.3838], ["Ga", 0.1667, 0.8333, 0.3838], ["Ga", 0.0, 0.0, 0.3838], ["Ga", 0.1667, 0.3333, 0.3838], ["Ga", 0.3333, 0.6667, 0.3838], ["Ga", 0.3333, 0.1667, 0.3838], ["Ga", 0.5, 0.5, 0.3838], ["Ga", 0.6667, 0.8333, 0.3838], ["Ga", 0.5, 0.0, 0.3838], ["Ga", 0.6667, 0.3333, 0.3838], ["Ga", 0.8333, 0.6667, 0.3838], ["Ga", 0.8333, 0.1667, 0.3838], ["N", 0.1667, 0.6667, 0.3699], ["N", 0.3333, 1.0, 0.3699], ["N", 0.1667, 0.1667, 0.3699], ["N", 0.3333, 0.5, 0.3699], ["N", 0.5, 0.8333, 0.3699], ["N", 0.5, 0.3333, 0.3699], ["N", 0.6667, 0.6667, 0.3699], ["N", 0.8333, 1.0, 0.3699], ["N", 0.6667, 0.1667, 0.3699], ["N", 0.8333, 0.5, 0.3699], ["N", 0.0, 0.8333, 0.3699], ["N", 1.0, 0.3333, 0.3699], ["H", 0.3333, 1.0, 0.3477], ["H", 0.1667, 0.1667, 0.3477], ["H", 0.3333, 0.5, 0.3477], ["H", 0.5, 0.8333, 0.3477], ["H", 0.6667, 0.6667, 0.3477], ["H", 0.6667, 0.1667, 0.3477], ["H", 0.8333, 0.5, 0.3477], ["H", 0.0, 0.8333, 0.3477], ["H", 1.0, 0.3333, 0.3477], ["Ga", 0.0026, 0.4964, 0.9994], ["Ga", 0.1672, 0.8233, 0.9983], ["Ga", 0.0022, 0.0049, 0.0023], ["Ga", 0.1765, 0.3389, 0.0017], ["Ga", 0.335, 0.6649, 0.9983], ["Ga", 0.3286, 0.1573, 0.001], ["Ga", 0.5061, 0.4993, 0.9999], ["Ga", 0.6674, 0.838, 0.0021], ["Ga", 0.502, 0.999, 0.9997], ["Ga", 0.6686, 0.3264, 0.996], ["Ga", 0.836, 0.6618, 0.0029], ["Ga", 0.8362, 0.1678, 0.0014], ["N", 0.1673, 0.6598, 0.014], ["N", 0.333, 0.9932, 0.0133], ["N", 0.1705, 0.1692, 0.0153], ["N", 0.3419, 0.5041, 0.0144], ["N", 0.4976, 0.8323, 0.014], ["N", 0.5013, 0.3268, 0.0119], ["N", 0.6711, 0.6691, 0.0144], ["N", 0.8346, 0.002, 0.0154], ["N", 0.6674, 0.1651, 0.0135], ["N", 0.8331, 0.4915, 0.0134], ["N", 0.0033, 0.8348, 0.013], ["N", 0.0051, 0.3325, 0.0136], ["Ga", 0.167, 0.6657, 0.0561], ["Ga", 0.3332, 0.9985, 0.0561], ["Ga", 0.1676, 0.1675, 0.0573], ["Ga", 0.335, 0.5015, 0.0565], ["Ga", 0.4988, 0.8328, 0.0565], ["Ga", 0.5008, 0.3326, 0.0555], ["Ga", 0.6668, 0.6669, 0.0568], ["Ga", 0.8333, 0.0004, 0.0573], ["Ga", 0.6663, 0.1669, 0.0562], ["Ga", 0.8331, 0.4975, 0.0562], ["Ga", 0.0012, 0.8338, 0.0563], ["Ga", 0.0009, 0.3337, 0.0565], ["N", 0.0, 0.5, 0.0703], ["N", 0.1667, 0.8333, 0.0703], ["N", 0.0, 0.0, 0.0703], ["N", 0.1667, 0.3333, 0.0703], ["N", 0.3333, 0.6667, 0.0703], ["N", 0.3333, 0.1667, 0.0703], ["N", 0.5, 0.5, 0.0703], ["N", 0.6667, 0.8333, 0.0703], ["N", 0.5, 0.0, 0.0703], ["N", 0.6667, 0.3333, 0.0703], ["N", 0.8333, 0.6667, 0.0703], ["N", 0.8333, 0.1667, 0.0703], ["Ga", 0.0, 0.5, 0.1128], ["Ga", 0.1667, 0.8333, 0.1128], ["Ga", 0.0, 0.0, 0.1128], ["Ga", 0.1667, 0.3333, 0.1128], ["Ga", 0.3333, 0.6667, 0.1128], ["Ga", 0.3333, 0.1667, 0.1128], ["Ga", 0.5, 0.5, 0.1128], ["Ga", 0.6667, 0.8333, 0.1128], ["Ga", 0.5, 0.0, 0.1128], ["Ga", 0.6667, 0.3333, 0.1128], ["Ga", 0.8333, 0.6667, 0.1128], ["Ga", 0.8333, 0.1667, 0.1128], ["N", 0.1667, 0.6667, 0.1267], ["N", 0.3333, 1.0, 0.1267], ["N", 0.1667, 0.1667, 0.1267], ["N", 0.3333, 0.5, 0.1267], ["N", 0.5, 0.8333, 0.1267], ["N", 0.5, 0.3333, 0.1267], ["N", 0.6667, 0.6667, 0.1267], ["N", 0.8333, 1.0, 0.1267], ["N", 0.6667, 0.1667, 0.1267], ["N", 0.8333, 0.5, 0.1267], ["N", 0.0, 0.8333, 0.1267], ["N", 1.0, 0.3333, 0.1267], ["Ga", 0.1667, 0.6667, 0.1692], ["Ga", 0.3333, 1.0, 0.1692], ["Ga", 0.1667, 0.1667, 0.1692], ["Ga", 0.3333, 0.5, 0.1692], ["Ga", 0.5, 0.8333, 0.1692], ["Ga", 0.5, 0.3333, 0.1692], ["Ga", 0.6667, 0.6667, 0.1692], ["Ga", 0.8333, 1.0, 0.1692], ["Ga", 0.6667, 0.1667, 0.1692], ["Ga", 0.8333, 0.5, 0.1692], ["Ga", 0.0, 0.8333, 0.1692], ["Ga", 1.0, 0.3333, 0.1692], ["N", 0.0, 0.5, 0.1831], ["N", 0.1667, 0.8333, 0.1831], ["N", 0.0, 0.0, 0.1831], ["N", 0.1667, 0.3333, 0.1831], ["N", 0.3333, 0.6667, 0.1831], ["N", 0.3333, 0.1667, 0.1831], ["N", 0.5, 0.5, 0.1831], ["N", 0.6667, 0.8333, 0.1831], ["N", 0.5, 0.0, 0.1831], ["N", 0.6667, 0.3333, 0.1831], ["N", 0.8333, 0.6667, 0.1831], ["N", 0.8333, 0.1667, 0.1831], ["Ga", 0.0, 0.5, 0.2256], ["Ga", 0.1667, 0.8333, 0.2256], ["Ga", 0.0, 0.0, 0.2256], ["Ga", 0.1667, 0.3333, 0.2256], ["Ga", 0.3333, 0.6667, 0.2256], ["Ga", 0.3333, 0.1667, 0.2256], ["Ga", 0.5, 0.5, 0.2256], ["Ga", 0.6667, 0.8333, 0.2256], ["Ga", 0.5, 0.0, 0.2256], ["Ga", 0.6667, 0.3333, 0.2256], ["Ga", 0.8333, 0.6667, 0.2256], ["Ga", 0.8333, 0.1667, 0.2256], ["N", 0.1667, 0.6667, 0.2395], ["N", 0.3333, 1.0, 0.2395], ["N", 0.1667, 0.1667, 0.2395], ["N", 0.3333, 0.5, 0.2395], ["N", 0.5, 0.8333, 0.2395], ["N", 0.5, 0.3333, 0.2395], ["N", 0.6667, 0.6667, 0.2395], ["N", 0.8333, 1.0, 0.2395], ["N", 0.6667, 0.1667, 0.2395], ["N", 0.8333, 0.5, 0.2395], ["N", 0.0, 0.8333, 0.2395], ["N", 1.0, 0.3333, 0.2395], ["H", 0.3333, 1.0, 0.2617], ["H", 0.1667, 0.1667, 0.2617], ["H", 0.3333, 0.5, 0.2617], ["H", 0.5, 0.8333, 0.2617], ["H", 0.6667, 0.6667, 0.2617], ["H", 0.6667, 0.1667, 0.2617], ["H", 0.8333, 0.5, 0.2617], ["H", 0.0, 0.8333, 0.2617], ["H", 1.0, 0.3333, 0.2617], ["O", 0.2891, 0.167, 0.7459], ["Al", 0.5723, 0.3071, 0.8751], ["Al", 0.9318, 0.134, 0.8792], ["O", 0.2243, 0.3523, 0.9613], ["Al", 0.8398, 0.0263, 0.9456], ["Al", 0.9723, 0.7213, 0.9381], ["Al", 0.8859, 0.8719, 0.783], ["N", 0.7171, 0.5682, 0.6976], ["N", 0.0128, 0.4633, 0.7539], ["O", 0.5338, 0.8715, 0.8029], ["N", 0.6766, 0.3148, 0.9523], ["O", 0.3904, 0.194, 0.8677], ["Al", 0.4478, 0.5217, 0.7381], ["O", 0.7271, 0.0364, 0.7508], ["O", 0.045, 0.9044, 0.8059], ["O", 0.4869, 0.5, 0.6486], ["Al", 0.9923, 0.9937, 0.7196], ["N", 0.9066, 0.8032, 0.861], ["Al", 0.3051, 0.538, 0.8801], ["O", 0.2336, 0.2315, 0.8044], ["O", 0.0391, 0.2386, 0.772], ["Al", 0.356, 0.0182, 0.8758], ["Al", 0.8829, 0.3431, 0.7272], ["Al", 0.3317, 0.4947, 0.6654], ["O", 0.6495, 0.8407, 0.8486], ["N", 0.743, 0.6795, 0.9143], ["Al", 0.8286, 0.5343, 0.6693], ["Al", 0.8947, 0.1034, 0.6786], ["Al", 0.191, 0.6191, 0.8228], ["Al", 0.8778, 0.494, 0.7726], ["O", 0.9173, 0.2326, 0.7054], ["N", 0.0051, 0.5358, 0.6527], ["O", 0.3369, 0.6657, 0.8532], ["O", 0.6156, 0.567, 0.856], ["O", 0.2654, 0.1053, 0.9618], ["O", 0.4954, 0.8369, 0.9027], ["Al", 0.6238, 0.1216, 0.7651], ["O", 0.8421, 0.9851, 0.8021], ["O", 0.0006, 0.064, 0.9638], ["Ga", 0.6738, 0.8722, 0.7284], ["O", 0.8625, 0.4264, 0.6966], ["N", 0.8225, 0.9348, 0.6993], ["Al", 0.0545, 0.9614, 0.8432], ["Al", 0.4056, 0.8989, 0.7142], ["N", 0.0754, 0.1341, 0.8559], ["N", 0.2245, 0.7226, 0.7104], ["O", 0.8478, 0.7027, 0.6498], ["N", 0.3373, 0.6579, 0.9561], ["O", 0.483, 0.0382, 0.7397], ["Al", 0.1842, 0.6648, 0.6692], ["Ga", 0.4227, 0.9539, 0.8125], ["O", 0.2097, 0.3214, 0.6471], ["O", 0.6714, 0.4019, 0.6511], ["Al", 0.1703, 0.2986, 0.8297], ["Al", 0.1406, 0.4286, 0.7758], ["Al", 0.5905, 0.5655, 0.8923], ["O", 0.005, 0.4781, 0.9577], ["Al", 0.1659, 0.1818, 0.9473], ["Al", 0.8629, 0.1225, 0.7781], ["O", 0.998, 0.837, 0.7111], ["Ga", 0.6758, 0.7056, 0.9486], ["N", 0.677, 0.8656, 0.9605], ["Al", 0.4923, 0.8256, 0.8652], ["Al", 0.3648, 0.5078, 0.9431], ["Al", 0.6604, 0.2635, 0.813], ["Al", 0.0369, 0.7374, 0.8728], ["N", 0.3957, 0.4529, 0.6998], ["Al", 0.2107, 0.9542, 0.9384], ["O", 0.5088, 0.0005, 0.9579], ["O", 0.1763, 0.9199, 0.8651], ["N", 0.3451, 0.6664, 0.6527], ["O", 0.48, 0.9766, 0.6496], ["Al", 0.1596, 0.1515, 0.6613], ["O", 0.5727, 0.478, 0.7524], ["O", 0.4311, 0.5496, 0.9059], ["N", 0.0313, 0.5835, 0.8519], ["O", 0.1144, 0.1612, 0.6997], ["Ga", 0.8764, 0.8581, 0.8985], ["O", 0.7245, 0.3016, 0.7468], ["N", 0.9799, 0.0179, 0.6513], ["Al", 0.1731, 0.177, 0.7698], ["O", 0.2985, 0.1251, 0.6483], ["O", 0.7712, 0.7145, 0.8045], ["O", 0.3574, 0.0237, 0.9152], ["N", 0.9002, 0.3022, 0.9008], ["O", 0.1862, 0.5329, 0.9065], ["O", 0.4578, 0.9641, 0.8548], ["O", 0.2582, 0.4114, 0.7483], ["Al", 0.1563, 0.8443, 0.7183], ["O", 0.9921, 0.6172, 0.7998], ["Al", 0.2088, 0.3497, 0.7115], ["O", 0.792, 0.1109, 0.8558], ["O", 0.0165, 0.0124, 0.7575], ["O", 0.0387, 0.8945, 0.9238], ["Al", 0.2471, 0.2261, 0.8766], ["O", 0.7855, 0.7946, 0.7495], ["O", 0.1946, 0.8234, 0.6502], ["O", 0.8338, 0.1739, 0.9599], ["N", 0.5006, 0.1261, 0.7959], ["O", 0.8411, 0.5784, 0.7455], ["O", 0.51, 0.7098, 0.7454], ["N", 0.1494, 0.7861, 0.958], ["Al", 0.7283, 0.7313, 0.8411], ["Al", 0.6353, 0.5458, 0.7887], ["Al", 0.4049, 0.1447, 0.725], ["N", 0.0218, 0.6448, 0.909], ["O", 0.1467, 0.8004, 0.7565], ["Al", 0.864, 0.5077, 0.8301], ["N", 0.7306, 0.4449, 0.7996], ["O", 0.8223, 0.6327, 0.9621], ["O", 0.2167, 0.2167, 0.9126], ["O", 0.5318, 0.2966, 0.7064], ["Al", 0.7525, 0.2239, 0.8749], ["N", 0.7509, 0.1676, 0.7999], ["O", 0.8746, 0.2123, 0.652], ["Ga", 0.4961, 0.8321, 0.9415], ["Al", 0.5114, 0.8333, 0.6619], ["O", 0.6677, 0.8394, 0.6482], ["O", 0.1277, 0.4247, 0.8171], ["N", 0.5308, 0.5182, 0.9586], ["Al", 0.8259, 0.6997, 0.7241], ["Al", 0.8259, 0.8434, 0.664], ["Ga", 0.0118, 0.4905, 0.8879], ["N", 0.3094, 0.9928, 0.7005], ["Al", 0.6598, 0.4702, 0.9401], ["Al", 0.1101, 0.7968, 0.7937], ["Al", 0.5345, 0.1352, 0.9324], ["Al", 0.6741, 0.4286, 0.7281], ["Al", 0.9682, 0.3758, 0.6742], ["O", 0.5778, 0.4062, 0.9052], ["O", 0.2422, 0.8116, 0.8168], ["Al", 0.86, 0.3245, 0.9402], ["O", 0.5996, 0.1759, 0.8963], ["O", 0.2777, 0.3878, 0.8614], ["N", 0.8636, 0.0123, 0.9081], ["Al", 0.1701, 0.6453, 0.7484], ["N", 0.2635, 0.6294, 0.7815], ["O", 0.5384, 0.8759, 0.6991], ["O", 0.1494, 0.4399, 0.6873], ["Al", 0.4561, 0.7014, 0.784], ["Al", 0.7101, 0.9967, 0.8227], ["Al", 0.3284, 0.9901, 0.6618], ["O", 0.4976, 0.5778, 0.7961], ["Al", 0.5474, 0.4395, 0.6797], ["Al", 0.1581, 0.6296, 0.9378], ["N", 0.7191, 0.3387, 0.8515]]}, "structure_after_r2scan": {"lattice_angstrom": [[9.567, 5.524, 0.0], [-9.567, 5.524, 0.0], [0.0, 0.0, 46.042]], "sites_fractional": [["Ga", 0.001, 0.5088, 0.6118], ["Ga", 0.165, 0.8294, 0.6097], ["Ga", 0.9943, 0.0025, 0.61], ["Ga", 0.1696, 0.3343, 0.6076], ["Ga", 0.3317, 0.6666, 0.6104], ["Ga", 0.3292, 0.1657, 0.6075], ["Ga", 0.5004, 0.5012, 0.6094], ["Ga", 0.6656, 0.8349, 0.607], ["Ga", 0.501, 0.0032, 0.6086], ["Ga", 0.6665, 0.3449, 0.6125], ["Ga", 0.8353, 0.6724, 0.6097], ["Ga", 0.8393, 0.1761, 0.6113], ["N", 0.168, 0.6678, 0.595], ["N", 0.3326, 0.9998, 0.5954], ["N", 0.1631, 0.1649, 0.5944], ["N", 0.3348, 0.5032, 0.5949], ["N", 0.4985, 0.8352, 0.5953], ["N", 0.4971, 0.3324, 0.5958], ["N", 0.6671, 0.6683, 0.5952], ["N", 0.8302, 0.0059, 0.5952], ["N", 0.6693, 0.1749, 0.5982], ["N", 0.8337, 0.5051, 0.5958], ["N", 0.0028, 0.8387, 0.5959], ["N", 0.0036, 0.3405, 0.5963], ["Ga", 0.1666, 0.6662, 0.5532], ["Ga", 0.3328, 0.9993, 0.553], ["Ga", 0.1658, 0.1661, 0.5525], ["Ga", 0.3337, 0.5009, 0.553], ["Ga", 0.4991, 0.833, 0.5529], ["Ga", 0.5004, 0.3334, 0.5533], ["Ga", 0.667, 0.6663, 0.5529], ["Ga", 0.8334, 0.0016, 0.553], ["Ga", 0.6678, 0.1688, 0.5543], ["Ga", 0.8337, 0.5006, 0.5537], ["Ga", 0.0006, 0.8341, 0.5535], ["Ga", 0.0004, 0.335, 0.5537], ["N", 0.0, 0.5, 0.5391], ["N", 0.1667, 0.8333, 0.5391], ["N", 0.0, 0.0, 0.5391], ["N", 0.1667, 0.3333, 0.5391], ["N", 0.3333, 0.6667, 0.5391], ["N", 0.3333, 0.1667, 0.5391], ["N", 0.5, 0.5, 0.5391], ["N", 0.6667, 0.8333, 0.5391], ["N", 0.5, 0.0, 0.5391], ["N", 0.6667, 0.3333, 0.5391], ["N", 0.8333, 0.6667, 0.5391], ["N", 0.8333, 0.1667, 0.5391], ["Ga", 0.0, 0.5, 0.4966], ["Ga", 0.1667, 0.8333, 0.4966], ["Ga", 0.0, 0.0, 0.4966], ["Ga", 0.1667, 0.3333, 0.4966], ["Ga", 0.3333, 0.6667, 0.4966], ["Ga", 0.3333, 0.1667, 0.4966], ["Ga", 0.5, 0.5, 0.4966], ["Ga", 0.6667, 0.8333, 0.4966], ["Ga", 0.5, 0.0, 0.4966], ["Ga", 0.6667, 0.3333, 0.4966], ["Ga", 0.8333, 0.6667, 0.4966], ["Ga", 0.8333, 0.1667, 0.4966], ["N", 0.1667, 0.6667, 0.4827], ["N", 0.3333, 1.0, 0.4827], ["N", 0.1667, 0.1667, 0.4827], ["N", 0.3333, 0.5, 0.4827], ["N", 0.5, 0.8333, 0.4827], ["N", 0.5, 0.3333, 0.4827], ["N", 0.6667, 0.6667, 0.4827], ["N", 0.8333, 1.0, 0.4827], ["N", 0.6667, 0.1667, 0.4827], ["N", 0.8333, 0.5, 0.4827], ["N", 0.0, 0.8333, 0.4827], ["N", 1.0, 0.3333, 0.4827], ["Ga", 0.1667, 0.6667, 0.4402], ["Ga", 0.3333, 1.0, 0.4402], ["Ga", 0.1667, 0.1667, 0.4402], ["Ga", 0.3333, 0.5, 0.4402], ["Ga", 0.5, 0.8333, 0.4402], ["Ga", 0.5, 0.3333, 0.4402], ["Ga", 0.6667, 0.6667, 0.4402], ["Ga", 0.8333, 1.0, 0.4402], ["Ga", 0.6667, 0.1667, 0.4402], ["Ga", 0.8333, 0.5, 0.4402], ["Ga", 0.0, 0.8333, 0.4402], ["Ga", 1.0, 0.3333, 0.4402], ["N", 0.0, 0.5, 0.4263], ["N", 0.1667, 0.8333, 0.4263], ["N", 0.0, 0.0, 0.4263], ["N", 0.1667, 0.3333, 0.4263], ["N", 0.3333, 0.6667, 0.4263], ["N", 0.3333, 0.1667, 0.4263], ["N", 0.5, 0.5, 0.4263], ["N", 0.6667, 0.8333, 0.4263], ["N", 0.5, 0.0, 0.4263], ["N", 0.6667, 0.3333, 0.4263], ["N", 0.8333, 0.6667, 0.4263], ["N", 0.8333, 0.1667, 0.4263], ["Ga", 0.0, 0.5, 0.3838], ["Ga", 0.1667, 0.8333, 0.3838], ["Ga", 0.0, 0.0, 0.3838], ["Ga", 0.1667, 0.3333, 0.3838], ["Ga", 0.3333, 0.6667, 0.3838], ["Ga", 0.3333, 0.1667, 0.3838], ["Ga", 0.5, 0.5, 0.3838], ["Ga", 0.6667, 0.8333, 0.3838], ["Ga", 0.5, 0.0, 0.3838], ["Ga", 0.6667, 0.3333, 0.3838], ["Ga", 0.8333, 0.6667, 0.3838], ["Ga", 0.8333, 0.1667, 0.3838], ["N", 0.1667, 0.6667, 0.3699], ["N", 0.3333, 1.0, 0.3699], ["N", 0.1667, 0.1667, 0.3699], ["N", 0.3333, 0.5, 0.3699], ["N", 0.5, 0.8333, 0.3699], ["N", 0.5, 0.3333, 0.3699], ["N", 0.6667, 0.6667, 0.3699], ["N", 0.8333, 1.0, 0.3699], ["N", 0.6667, 0.1667, 0.3699], ["N", 0.8333, 0.5, 0.3699], ["N", 0.0, 0.8333, 0.3699], ["N", 1.0, 0.3333, 0.3699], ["H", 0.3333, 1.0, 0.3477], ["H", 0.1667, 0.1667, 0.3477], ["H", 0.3333, 0.5, 0.3477], ["H", 0.5, 0.8333, 0.3477], ["H", 0.6667, 0.6667, 0.3477], ["H", 0.6667, 0.1667, 0.3477], ["H", 0.8333, 0.5, 0.3477], ["H", 0.0, 0.8333, 0.3477], ["H", 1.0, 0.3333, 0.3477], ["Ga", 0.0003, 0.495, 0.9989], ["Ga", 0.165, 0.8218, 0.9979], ["Ga", 0.9994, 0.0035, 0.0021], ["Ga", 0.1741, 0.3371, 0.0014], ["Ga", 0.3321, 0.663, 0.998], ["Ga", 0.3258, 0.1552, 0.0007], ["Ga", 0.5034, 0.4974, 0.9996], ["Ga", 0.6648, 0.8361, 0.0018], ["Ga", 0.5005, 0.9978, 0.9994], ["Ga", 0.6661, 0.3253, 0.9955], ["Ga", 0.8341, 0.6611, 0.0026], ["Ga", 0.8341, 0.1663, 0.0009], ["N", 0.1648, 0.6583, 0.0139], ["N", 0.3314, 0.992, 0.0132], ["N", 0.1681, 0.1677, 0.0152], ["N", 0.3395, 0.5023, 0.0144], ["N", 0.4954, 0.831, 0.0139], ["N", 0.4989, 0.325, 0.0118], ["N", 0.6687, 0.6674, 0.0144], ["N", 0.832, 0.0006, 0.0153], ["N", 0.6659, 0.1642, 0.0133], ["N", 0.8314, 0.4906, 0.0133], ["N", 0.0016, 0.834, 0.013], ["N", 0.003, 0.3311, 0.0135], ["Ga", 0.1667, 0.6654, 0.056], ["Ga", 0.333, 0.9984, 0.0559], ["Ga", 0.1673, 0.1674, 0.0571], ["Ga", 0.3347, 0.5014, 0.0564], ["Ga", 0.4984, 0.8328, 0.0562], ["Ga", 0.5005, 0.3322, 0.0553], ["Ga", 0.6665, 0.6668, 0.0567], ["Ga", 0.833, 0.0003, 0.0572], ["Ga", 0.666, 0.1668, 0.0559], ["Ga", 0.8328, 0.4973, 0.056], ["Ga", 0.001, 0.8337, 0.0561], ["Ga", 0.0006, 0.3335, 0.0563], ["N", 0.0, 0.5, 0.0703], ["N", 0.1667, 0.8333, 0.0703], ["N", 0.0, 0.0, 0.0703], ["N", 0.1667, 0.3333, 0.0703], ["N", 0.3333, 0.6667, 0.0703], ["N", 0.3333, 0.1667, 0.0703], ["N", 0.5, 0.5, 0.0703], ["N", 0.6667, 0.8333, 0.0703], ["N", 0.5, 0.0, 0.0703], ["N", 0.6667, 0.3333, 0.0703], ["N", 0.8333, 0.6667, 0.0703], ["N", 0.8333, 0.1667, 0.0703], ["Ga", 0.0, 0.5, 0.1128], ["Ga", 0.1667, 0.8333, 0.1128], ["Ga", 0.0, 0.0, 0.1128], ["Ga", 0.1667, 0.3333, 0.1128], ["Ga", 0.3333, 0.6667, 0.1128], ["Ga", 0.3333, 0.1667, 0.1128], ["Ga", 0.5, 0.5, 0.1128], ["Ga", 0.6667, 0.8333, 0.1128], ["Ga", 0.5, 0.0, 0.1128], ["Ga", 0.6667, 0.3333, 0.1128], ["Ga", 0.8333, 0.6667, 0.1128], ["Ga", 0.8333, 0.1667, 0.1128], ["N", 0.1667, 0.6667, 0.1267], ["N", 0.3333, 1.0, 0.1267], ["N", 0.1667, 0.1667, 0.1267], ["N", 0.3333, 0.5, 0.1267], ["N", 0.5, 0.8333, 0.1267], ["N", 0.5, 0.3333, 0.1267], ["N", 0.6667, 0.6667, 0.1267], ["N", 0.8333, 1.0, 0.1267], ["N", 0.6667, 0.1667, 0.1267], ["N", 0.8333, 0.5, 0.1267], ["N", 0.0, 0.8333, 0.1267], ["N", 1.0, 0.3333, 0.1267], ["Ga", 0.1667, 0.6667, 0.1692], ["Ga", 0.3333, 1.0, 0.1692], ["Ga", 0.1667, 0.1667, 0.1692], ["Ga", 0.3333, 0.5, 0.1692], ["Ga", 0.5, 0.8333, 0.1692], ["Ga", 0.5, 0.3333, 0.1692], ["Ga", 0.6667, 0.6667, 0.1692], ["Ga", 0.8333, 1.0, 0.1692], ["Ga", 0.6667, 0.1667, 0.1692], ["Ga", 0.8333, 0.5, 0.1692], ["Ga", 0.0, 0.8333, 0.1692], ["Ga", 1.0, 0.3333, 0.1692], ["N", 0.0, 0.5, 0.1831], ["N", 0.1667, 0.8333, 0.1831], ["N", 0.0, 0.0, 0.1831], ["N", 0.1667, 0.3333, 0.1831], ["N", 0.3333, 0.6667, 0.1831], ["N", 0.3333, 0.1667, 0.1831], ["N", 0.5, 0.5, 0.1831], ["N", 0.6667, 0.8333, 0.1831], ["N", 0.5, 0.0, 0.1831], ["N", 0.6667, 0.3333, 0.1831], ["N", 0.8333, 0.6667, 0.1831], ["N", 0.8333, 0.1667, 0.1831], ["Ga", 0.0, 0.5, 0.2256], ["Ga", 0.1667, 0.8333, 0.2256], ["Ga", 0.0, 0.0, 0.2256], ["Ga", 0.1667, 0.3333, 0.2256], ["Ga", 0.3333, 0.6667, 0.2256], ["Ga", 0.3333, 0.1667, 0.2256], ["Ga", 0.5, 0.5, 0.2256], ["Ga", 0.6667, 0.8333, 0.2256], ["Ga", 0.5, 0.0, 0.2256], ["Ga", 0.6667, 0.3333, 0.2256], ["Ga", 0.8333, 0.6667, 0.2256], ["Ga", 0.8333, 0.1667, 0.2256], ["N", 0.1667, 0.6667, 0.2395], ["N", 0.3333, 1.0, 0.2395], ["N", 0.1667, 0.1667, 0.2395], ["N", 0.3333, 0.5, 0.2395], ["N", 0.5, 0.8333, 0.2395], ["N", 0.5, 0.3333, 0.2395], ["N", 0.6667, 0.6667, 0.2395], ["N", 0.8333, 1.0, 0.2395], ["N", 0.6667, 0.1667, 0.2395], ["N", 0.8333, 0.5, 0.2395], ["N", 0.0, 0.8333, 0.2395], ["N", 1.0, 0.3333, 0.2395], ["H", 0.3333, 1.0, 0.2617], ["H", 0.1667, 0.1667, 0.2617], ["H", 0.3333, 0.5, 0.2617], ["H", 0.5, 0.8333, 0.2617], ["H", 0.6667, 0.6667, 0.2617], ["H", 0.6667, 0.1667, 0.2617], ["H", 0.8333, 0.5, 0.2617], ["H", 0.0, 0.8333, 0.2617], ["H", 1.0, 0.3333, 0.2617], ["O", 0.277, 0.1691, 0.7445], ["Al", 0.5613, 0.2986, 0.8749], ["Al", 0.9199, 0.1262, 0.8787], ["O", 0.2193, 0.3483, 0.9613], ["Al", 0.834, 0.0231, 0.9451], ["Al", 0.9673, 0.7173, 0.938], ["Al", 0.8743, 0.8687, 0.7831], ["N", 0.7081, 0.5666, 0.6974], ["N", 0.0009, 0.459, 0.7541], ["O", 0.5231, 0.871, 0.8023], ["N", 0.6706, 0.3122, 0.9519], ["O", 0.379, 0.1871, 0.8677], ["Al", 0.4368, 0.5217, 0.7385], ["O", 0.7208, 0.0383, 0.7505], ["O", 0.033, 0.8994, 0.806], ["O", 0.4803, 0.4961, 0.6487], ["Al", 0.9822, 0.9896, 0.7201], ["N", 0.8958, 0.7968, 0.8607], ["Al", 0.2975, 0.533, 0.8798], ["O", 0.2231, 0.2248, 0.8047], ["O", 0.0322, 0.2346, 0.7714], ["Al", 0.3439, 0.0114, 0.8755], ["Al", 0.8706, 0.3396, 0.7275], ["Al", 0.3252, 0.4923, 0.6655], ["O", 0.6393, 0.8386, 0.8479], ["N", 0.7341, 0.6695, 0.9141], ["Al", 0.8202, 0.5321, 0.6696], ["Al", 0.8936, 0.1052, 0.6789], ["Al", 0.1808, 0.6156, 0.8225], ["Al", 0.8647, 0.489, 0.7727], ["O", 0.9106, 0.2347, 0.7049], ["N", 0.9981, 0.5339, 0.6524], ["O", 0.3279, 0.6614, 0.8534], ["O", 0.6033, 0.5659, 0.8554], ["O", 0.2594, 0.1013, 0.9618], ["O", 0.488, 0.8313, 0.9026], ["Al", 0.6117, 0.1174, 0.7662], ["O", 0.8314, 0.9832, 0.8017], ["O", 0.9945, 0.0614, 0.9638], ["Ga", 0.6665, 0.8734, 0.7287], ["O", 0.8546, 0.4259, 0.6966], ["N", 0.8157, 0.9351, 0.6991], ["Al", 0.044, 0.9564, 0.8431], ["Al", 0.3964, 0.8952, 0.715], ["N", 0.0644, 0.1286, 0.8558], ["N", 0.2155, 0.7193, 0.7107], ["O", 0.8424, 0.7021, 0.6497], ["N", 0.3321, 0.654, 0.9559], ["O", 0.4743, 0.0366, 0.7398], ["Al", 0.1775, 0.6586, 0.6699], ["Ga", 0.4101, 0.954, 0.812], ["O", 0.2051, 0.3184, 0.6469], ["O", 0.6681, 0.4003, 0.6503], ["Al", 0.1599, 0.2932, 0.8295], ["Al", 0.1298, 0.425, 0.7759], ["Al", 0.5807, 0.5593, 0.8917], ["O", 0.999, 0.4737, 0.9577], ["Al", 0.1595, 0.1774, 0.9471], ["Al", 0.8546, 0.1239, 0.7783], ["O", 0.9877, 0.8329, 0.7107], ["Ga", 0.6701, 0.7016, 0.9482], ["N", 0.6721, 0.8618, 0.9601], ["Al", 0.4831, 0.8225, 0.8648], ["Al", 0.3587, 0.5036, 0.9429], ["Al", 0.6444, 0.2577, 0.8125], ["Al", 0.0268, 0.7312, 0.8724], ["N", 0.3868, 0.4519, 0.6999], ["Al", 0.2037, 0.9499, 0.9382], ["O", 0.5035, 0.9972, 0.9578], ["O", 0.1645, 0.914, 0.8655], ["N", 0.3405, 0.6645, 0.6525], ["O", 0.4745, 0.9746, 0.6494], ["Al", 0.1544, 0.1492, 0.6616], ["O", 0.5622, 0.4771, 0.7521], ["O", 0.4228, 0.5437, 0.9058], ["N", 0.0199, 0.5778, 0.8516], ["O", 0.1021, 0.1599, 0.6991], ["Ga", 0.8681, 0.8509, 0.8984], ["O", 0.7124, 0.2997, 0.7467], ["N", 0.9757, 0.0156, 0.651], ["Al", 0.1619, 0.1689, 0.7702], ["O", 0.2923, 0.1212, 0.6482], ["O", 0.7578, 0.7118, 0.8041], ["O", 0.35, 0.0179, 0.9151], ["N", 0.8929, 0.2974, 0.9005], ["O", 0.179, 0.5281, 0.9064], ["O", 0.4464, 0.9591, 0.855], ["O", 0.2485, 0.4172, 0.7477], ["Al", 0.1459, 0.8403, 0.7186], ["O", 0.9785, 0.613, 0.7999], ["Al", 0.1995, 0.3502, 0.7116], ["O", 0.7817, 0.1069, 0.8556], ["O", 0.0085, 0.006, 0.7577], ["O", 0.0306, 0.89, 0.9244], ["Al", 0.2362, 0.2197, 0.8763], ["O", 0.7764, 0.7939, 0.7491], ["O", 0.1913, 0.8204, 0.65], ["O", 0.8285, 0.1709, 0.9597], ["N", 0.4838, 0.1244, 0.7954], ["O", 0.8304, 0.5749, 0.7454], ["O", 0.4994, 0.7102, 0.7453], ["N", 0.1453, 0.782, 0.9577], ["Al", 0.7173, 0.7295, 0.8407], ["Al", 0.6219, 0.5413, 0.7889], ["Al", 0.3954, 0.1424, 0.7254], ["N", 0.0157, 0.6407, 0.9089], ["O", 0.1338, 0.7954, 0.7566], ["Al", 0.8502, 0.5037, 0.83], ["N", 0.7171, 0.4415, 0.7997], ["O", 0.8182, 0.6343, 0.9622], ["O", 0.2088, 0.2102, 0.9124], ["O", 0.522, 0.2943, 0.7062], ["Al", 0.7453, 0.2223, 0.8744], ["N", 0.7427, 0.1678, 0.7996], ["O", 0.8731, 0.2116, 0.6516], ["Ga", 0.4902, 0.8277, 0.9412], ["Al", 0.5062, 0.8323, 0.6623], ["O", 0.6621, 0.838, 0.6481], ["O", 0.1176, 0.4193, 0.8171], ["N", 0.5252, 0.5148, 0.9584], ["Al", 0.816, 0.6962, 0.7243], ["Al", 0.8212, 0.843, 0.6644], ["Ga", 0.0041, 0.4855, 0.8874], ["N", 0.2994, 0.9891, 0.7008], ["Al", 0.653, 0.4669, 0.9389], ["Al", 0.0984, 0.7917, 0.7939], ["Al", 0.5268, 0.1298, 0.932], ["Al", 0.6633, 0.4257, 0.7285], ["Al", 0.96, 0.3744, 0.6745], ["O", 0.5676, 0.4003, 0.9046], ["O", 0.2302, 0.8075, 0.8171], ["Al", 0.854, 0.3208, 0.9396], ["O", 0.5933, 0.1721, 0.8964], ["O", 0.2677, 0.3818, 0.8613], ["N", 0.8534, 0.0045, 0.9078], ["Al", 0.1581, 0.6408, 0.7488], ["N", 0.2508, 0.6265, 0.7818], ["O", 0.5293, 0.8745, 0.6992], ["O", 0.1436, 0.4412, 0.6863], ["Al", 0.4434, 0.6995, 0.7839], ["Al", 0.6984, 0.9957, 0.822], ["Al", 0.3222, 0.9867, 0.6623], ["O", 0.4837, 0.5739, 0.7953], ["Al", 0.5368, 0.4383, 0.6807], ["Al", 0.1516, 0.6245, 0.9371], ["N", 0.7088, 0.3355, 0.8513]]}, "definitions": "The barrier for holes is the channel's valence edge less the insulator's, and that for electrons is the insulator's conduction edge less the channel's. By our own rule, the glass's valence edge passes over one filled level for every 20 anions, which in oxides usually puts it 0.2 to 0.7 eV under the highest, and with nitrogen can put it further. Its conduction edge passes over up to as many empty levels that are spread over fewer than ten atoms.", "run_times": ["r²SCAN and HSE06 on the channel's crystal (4 atoms): 11 s on 16 vCPUs (Intel Xeon).", "melt, quench and vibrations of the glass with PET-MAD, 6 runs (129 atoms): 2,273 to 2,385 s each on 4 vCPUs (AMD EPYC).", "r²SCAN relaxation of the glass in the DFT code, 6 runs (129 atoms): 110 to 417 s each on 16 vCPUs (AMD EPYC, Intel Xeon).", "levels of the glass in the DFT code, once with HSE06 and twice with dielectric-dependent PBE0, 6 runs (129 atoms): 195 to 565 s each on 16 vCPUs (Intel Xeon).", "melt and quench of the insulator on the channel with PET-MAD, 10 runs (314 atoms): 904 to 1,890 s each on 16 vCPUs (AMD EPYC, Intel Xeon).", "r²SCAN relaxation of the stack in the DFT code, 10 runs (404 atoms): 297 to 702 s each on 16 vCPUs (AMD EPYC, Intel Xeon)."]}